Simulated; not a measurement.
{"formula": "C18H20O8P2Pb", "space_group": "C2", "property": "electric field gradients and quadrupole couplings", "method": {"name": "r²SCAN+rVV10", "program": "dft", "known_error": "In our tests on 74 crystals, 83 quadrupole couplings of various elements lay typically 10% from the measured ones, and within 25% four times in five, though small ones can be far off."}, "notes": ["The gradients are for atoms at rest. Vzz is the tensor's principal value of largest size. A coupling is the size of eQVzz/h, for the isotope's tabulated quadrupole moment Q (Stone, IAEA, INDC(NDS)-0833, 2021). A site's number counts its element's sites in the structure's order.", "Spin–orbit coupling is left out, which can move the gradients at and beside Pb. In our tests it moved some heavy elements' by next to nothing, and Bi's in Bi₂Se₃ by over half.", "We haven't compared a gradient at Pb with measurement, so the known error doesn't cover it.", "Our tests had no ²H. Where water or a CH₃, NH₃ or NH₄ group turns, a measured coupling is an average, and can be far smaller.", "The remaining notes are on the crystal's structure and ground state.", "The gap in r²SCAN+rVV10 is typically 20 to 30% too narrow, by our tests."], "caution": "Some of these results are doubtful; see the notes after them.", "values": {"sites": {"Pb": {"Vzz_1e21_V_per_m2": -12.3, "asymmetry": 0.35}, "H1": {"Vzz_1e21_V_per_m2": 2.75, "asymmetry": 0.03, "isotope": "2H", "quadrupole_coupling_size_MHz": 0.19, "highest_NQR_line_MHz": 0.144}, "H2": {"Vzz_1e21_V_per_m2": 2.64, "asymmetry": 0.03, "isotope": "2H", "quadrupole_coupling_size_MHz": 0.182, "highest_NQR_line_MHz": 0.138}, "H3": {"Vzz_1e21_V_per_m2": 2.09, "asymmetry": 0.19, "isotope": "2H", "quadrupole_coupling_size_MHz": 0.145, "highest_NQR_line_MHz": 0.115}, "H4": {"Vzz_1e21_V_per_m2": 2.79, "asymmetry": 0.03, "isotope": "2H", "quadrupole_coupling_size_MHz": 0.193, "highest_NQR_line_MHz": 0.146}, "H5": {"Vzz_1e21_V_per_m2": 2.72, "asymmetry": 0.04, "isotope": "2H", "quadrupole_coupling_size_MHz": 0.188, "highest_NQR_line_MHz": 0.143}, "H6": {"Vzz_1e21_V_per_m2": 2.8, "asymmetry": 0.05, "isotope": "2H", "quadrupole_coupling_size_MHz": 0.194, "highest_NQR_line_MHz": 0.148}, "H7": {"Vzz_1e21_V_per_m2": 2.89, "asymmetry": 0.06, "isotope": "2H", "quadrupole_coupling_size_MHz": 0.2, "highest_NQR_line_MHz": 0.153}, "H8": {"Vzz_1e21_V_per_m2": 2.84, "asymmetry": 0.05, "isotope": "2H", "quadrupole_coupling_size_MHz": 0.196, "highest_NQR_line_MHz": 0.15}, "H9": {"Vzz_1e21_V_per_m2": 2.89, "asymmetry": 0.06, "isotope": "2H", "quadrupole_coupling_size_MHz": 0.2, "highest_NQR_line_MHz": 0.153}, "H10": {"Vzz_1e21_V_per_m2": 2.85, "asymmetry": 0.05, "isotope": "2H", "quadrupole_coupling_size_MHz": 0.197, "highest_NQR_line_MHz": 0.15}, "C1": {"Vzz_1e21_V_per_m2": 3.99, "asymmetry": 0.82}, "C2": {"Vzz_1e21_V_per_m2": 0.66, "asymmetry": 0.51}, "C3": {"Vzz_1e21_V_per_m2": 0.93, "asymmetry": 0.71}, "C4": {"Vzz_1e21_V_per_m2": 2.48, "asymmetry": 0.17}, "C5": {"Vzz_1e21_V_per_m2": 3.1, "asymmetry": 0.12}, "C6": {"Vzz_1e21_V_per_m2": 3.23, "asymmetry": 0.09}, "C7": {"Vzz_1e21_V_per_m2": 3.33, "asymmetry": 0.06}, "C8": {"Vzz_1e21_V_per_m2": 2.99, "asymmetry": 0.15}, "C9": {"Vzz_1e21_V_per_m2": 3.22, "asymmetry": 0.02}, "P": {"Vzz_1e21_V_per_m2": -1.65, "asymmetry": 0.93}, "O1": {"Vzz_1e21_V_per_m2": -14.3, "asymmetry": 0.08, "Vzz_axis": "at 89° to its shortest bond (to C)", "isotope": "17O", "quadrupole_coupling_size_MHz": 8.86, "highest_NQR_line_MHz": 2.66}, "O2": {"Vzz_1e21_V_per_m2": 8.11, "asymmetry": 0.41, "Vzz_axis": "at 13° to its shortest bond (to P)", "isotope": "17O", "quadrupole_coupling_size_MHz": 5.02, "highest_NQR_line_MHz": 1.46}, "O3": {"Vzz_1e21_V_per_m2": 8.29, "asymmetry": 0.36, "Vzz_axis": "towards a neighbouring P", "isotope": "17O", "quadrupole_coupling_size_MHz": 5.13, "highest_NQR_line_MHz": 1.5}, "O4": {"Vzz_1e21_V_per_m2": 11.9, "asymmetry": 0.21, "Vzz_axis": "at 49° to the line to its nearest atom, an H", "isotope": "17O", "quadrupole_coupling_size_MHz": 7.39, "highest_NQR_line_MHz": 2.2}}}, "structure": {"cell": {"a": 22.373, "b": 8.445, "c": 5.094, "beta": 99.48}, "sites": [["Pb", "2a", 0, 0.0107, 0], ["H", "4c", 0.0296, 0.6281, 0.3354], ["H", "4c", 0.055, 0.4945, 0.7915], ["H", "4c", 0.0841, 0.1065, 0.5621], ["H", "4c", 0.1053, 0.6154, 0.2972], ["H", "4c", 0.1308, 0.4837, 0.7545], ["H", "4c", 0.1527, 0.3311, 0.1583], ["H", "4c", 0.1788, 0.6815, 0.0515], ["H", "4c", 0.1798, 0.9749, 0.3634], ["H", "4c", 0.2089, 0.4839, 0.5423], ["H", "4c", 0.2094, 0.1824, 0.8635], ["C", "4c", 0.0727, 0.3282, 0.5088], ["C", "4c", 0.0756, 0.6244, 0.4471], ["C", "4c", 0.0848, 0.4864, 0.6414], ["C", "4c", 0.1717, 0.826, 0.6988], ["C", "4c", 0.2034, 0.745, 0.918], ["C", "4c", 0.204, 0.9115, 0.5335], ["C", "4c", 0.2018, 0.3313, 0.1986], ["C", "4c", 0.2331, 0.4153, 0.4134], ["C", "4c", 0.2337, 0.2463, 0.0324], ["P", "4c", 0.0904, 0.8119, 0.6152], ["O", "4c", 0.0468, 0.3102, 0.2803], ["O", "4c", 0.0622, 0.8104, 0.8672], ["O", "4c", 0.0692, 0.9472, 0.4236], ["O", "4c", 0.0931, 0.2089, 0.667]], "relaxed_in": "r²SCAN+rVV10", "starting_structure": "a measured one from the Crystallography Open Database"}, "ground_state": {"method": "r²SCAN+rVV10", "program": "dft", "energy_above_hull_meV_per_atom": 160, "magnetic_order": "none"}, "notes_on_the_results": {"notes": ["By Löwdin's projections, O1's p orbital along the axis of Vzz holds 1.82 electrons, and the two across it 1.48 each on average; O3's p orbital along the axis of Vzz holds 1.54 electrons, and the two across it 1.77 each on average; O4's p orbital along the axis of Vzz holds 1.37 electrons, and the two across it 1.73 each on average. These counts move charge from anions to cations, so they compare only between sites with like neighbours, and to about 0.03 electron. In our tests such counts followed large changes of a gradient, but not always those of about 10%.", "Where the asymmetry is near 1, Vzz's sign and axis say little."]}, "run_times": {"this_property": ["r²SCAN+rVV10 single point with electric field gradients (49 atoms, 96 k-points): 27 s on 16 vCPUs (AMD EPYC).", "r²SCAN+rVV10 single point (49 atoms, 96 k-points): 38 s on 16 vCPUs (AMD EPYC).", "Together these used 17 vCPU-minutes."]}}